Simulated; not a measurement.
{"formula": "FeSi2", "space_group": "Cmce", "property": "relaxed structure and ground state", "method": {"name": "r²SCAN+D4", "program": "dft", "in_general": "The crystal is relaxed with density functional theory in a plane-wave PAW code, using r²SCAN+D4, with spin. That is r²SCAN, a meta-GGA functional, with the D4 correction for dispersion forces. DFT starts from a learned potential's guess (PET-MAD or PET-OMat) where that lies near the starting structure, and from the starting structure too where the guess goes far. A few collinear magnetic orders are tried wherever a moment survives, and the relaxation keeps the starting symmetry unless such an order lowers it. All this is at 0 K, for perfectly ordered crystals, without zero-point energy, spin–orbit coupling or a Hubbard U. D4 adds an attraction between pairs of atoms, whose strength goes by their elements, their numbers of neighbours and their estimated charges, and a term for triples. For many elements the pairs' strength can change abruptly with the number of neighbours, which put steps of up to 40 meV per atom in the energies of their measured crystals as we scaled the cells. Such steps turned up with Be, Na, Mg, K, Ca, Cr, Mn, Fe, Co, Ni, Rb, Sr, Tc, Ru, Pd, In, Sn, Cs, Ba, Eu, Re, Os, Tl and Pb, though seldom with some of them. Smaller ones, of up to about 7 meV per atom, also turned up with some of the other elements, most often Mo and W.", "caveats": ["r²SCAN puts the magnetic metals Cr, Fe and Co too low in energy beside many of their compounds, so one that has been made can seem unstable, most of all where that element is among its competing phases. In our tests, the formation energies of CoSb, Co₂P, Zr₂Co, HfCo₂, FeGe, FeSi and Cr₃Si lay about 0.1 to 0.2 eV per atom above measured ones, but those of Pt's alloys with Cr or Fe (CrPt₃, FePt, FePt₃ and Fe₃Pt) lay about as far below."]}, "notes": ["r²SCAN puts the magnetic metals Cr, Fe and Co too low in energy beside many of their compounds, so one that has been made can seem unstable, most of all where that element is among its competing phases. In our tests, the formation energies of CoSb, Co₂P, Zr₂Co, HfCo₂, FeGe, FeSi and Cr₃Si lay about 0.1 to 0.2 eV per atom above measured ones, but those of Pt's alloys with Cr or Fe (CrPt₃, FePt, FePt₃ and Fe₃Pt) lay about as far below.", "The dispersion term of r²SCAN+D4 can change abruptly with an atom's number of neighbours. As we scaled measured crystals' cells, this put steps of up to 39 meV per atom in the energies of some with Fe. We didn't check this crystal or its elements' references for such a step. One could make its cell and energy wrong."], "structure": {"cell": {"a": 9.779, "b": 7.684, "c": 7.731}, "sites": [["Fe", "8d", 0.2166, 0, 0], ["Fe", "8f", 0, 0.1929, 0.1876], ["Si", "16g", 0.1267, 0.0446, 0.7268], ["Si", "16g", 0.1283, 0.2264, 0.4503]], "relaxed_in": "r²SCAN+D4", "starting_structure": "a measured one from the Crystallography Open Database", "before_relaxation": {"space_group": "Cmce", "cell": {"a": 9.863, "b": 7.791, "c": 7.833}, "sites": [["Fe", "8d", 0.2146, 0, 0], ["Fe", "8f", 0, 0.1914, 0.1851], ["Si", "16g", 0.1273, 0.045, 0.7261], ["Si", "16g", 0.1282, 0.2254, 0.4488]]}}, "values": {"volume_Å3_per_atom": 12.1, "density_g_per_cm3": 5.12, "formation_energy_eV_per_atom": -0.327, "band_gap_eV": 0.97, "least_direct_gap_eV": 1.05, "magnetic_order": "none"}, "measured": ["Measured at an unlisted temperature: a = 9.863 Å, b = 7.791 Å and c = 7.833 Å (Dusausoy et al., Acta Crystallographica B 27, 1209, 1971; COD 2106045). The relaxed volume is 3.5% smaller. In the measured cell, the relaxed fractional coordinates put every atom within 0.03 Å of its measured place."], "notes_on_the_results": {"notes": ["Relaxed FeSi₂: space group Cmce, 24 atoms in the primitive cell, 12.10 Å³ per atom, 5.12 g/cm³", "Neighbours: Fe1 has 8 Si at 2.30 to 2.35 Å and 2 Fe at 2.96 Å. Fe2 has 8 Si at 2.30 to 2.40 Å and 2 Fe at 2.96 Å. Si1 has 4 Fe at 2.30 to 2.39 Å and 5 Si at 2.44 to 2.55 Å. Si2 has 4 Fe at 2.30 to 2.40 Å and 5 Si at 2.47 to 2.55 Å.", "Formation energy: −0.327 eV per atom, from ferromagnetic bcc Fe (space group Im-3m) and Si (space group Fd-3m).", "Magnetism: no moments survive from a start with parallel spins.", "Band gap (r²SCAN+D4): 0.97 eV, indirect, from the zone-boundary point k = (1, 0, 0) to a point near k = (0.19, 0, 0.33). The least direct gap is 1.05 eV, at the zone-boundary point k = (1, 0, 0). Here k is in the reciprocal axes of the conventional cell."]}, "run_times": {"this_calculation": ["r²SCAN+D4 single point, 2 runs (24 atoms): 15 s (128 k-points) and 18 s (36 k-points, spin-polarised) on 4 vCPUs (AMD EPYC).", "r²SCAN+D4 relaxation (24 atoms, 36 k-points, 6 steps): 14 s on 16 vCPUs (Intel Xeon).", "r²SCAN+D4 single point with band energies, 2 runs (24 atoms, 72 k-points): 10 s (bands at 27 k-points) and 14 s (bands at 102 k-points) on 16 vCPUs.", "Together these used 12 vCPU-minutes."]}}